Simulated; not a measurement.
{"formula": "SrMgSbF", "space_group": "P4/nmm", "property": "lattice thermal conductivity", "of": {"temperature_K": 600}, "method": {"name": "the phonons' Boltzmann equation with three-phonon, four-phonon and isotope scattering, and wave-like tunnelling between branches, on forces from r²SCAN", "program": "The DFT code, phono3py 4.13 and FourPhonon 1.3, with our own scripts for the force constants", "known_error": "In our test of r²SCAN near 300 K on 7 crystals with such strongly damped phonons, it was typically a factor of 1.4 from the measured value, and mostly too low."}, "notes": ["The crystal is taken as perfectly ordered, and any mixing of its elements on one kind of site, as in a solid solution, would usually lower the conductivity, and greatly if their masses differ widely.", "The conductivity is a mean over directions, for the perfect lattice as it is at 0 K, whether or not that survives to this temperature.", "The force constants were fitted to the forces in 90 randomly displaced supercells, with Born charges found by perturbation theory with r²SCAN.", "The strongest bonds set the cubic forces' share, which says little of a loosely held atom.", "The carriers' medians are weighted by the heat that each mode carries, and that of the free path needn't be the product of the other two. These medians follow whichever modes still carry the heat, so more scattering can raise them.", "Branches are counted from the lowest at each wavevector.", "The phonons' mesh has 1,183 wavevectors, and a listed mode's share of the heat is that of all its equivalent wavevectors together. The modes nearest Γ also stand for the longer waves that the mesh misses, so their shares, and those of the lowest frequencies, depend on the mesh. The four-phonon rates are sampled at random, so the lifetime and share of a mode that is scattered mostly that way can be far off.", "Tunnelling between branches is in the conductivity, and is left out of the shares of the heat and of the medians.", "Wavevectors q are in the reciprocal axes of the conventional cell.", "The values leave out spin–orbit coupling.", "The remaining notes are on the crystal's structure and ground state.", "The gap in r²SCAN is typically 20 to 30% too narrow, by our tests.", "With spin–orbit coupling a gap in r²SCAN is usually too narrow, so it needn't be nearer the real one than the gap without."], "caution": "Some of these results are doubtful; see the notes after them.", "values": {"conductivity_W_per_m_K": 1.6, "conductivity_by_axis_W_per_m_K": {"a": 1.8, "b": 1.8, "c": 1.1}, "isotopically_pure_conductivity_W_per_m_K": 1.6, "conductivity_in_100_nm_grains_W_per_m_K": 1.3, "conductivity_by_axis_within_one_100_nm_grain_W_per_m_K": {"a": 1.6, "b": 1.6, "c": 0.81}, "frequency_below_which_heat_is_carried_in_100_nm_grains_cm-1": {"50%": 60, "90%": 230}, "percent_of_heat_by_the_lowest_three_branches_in_100_nm_grains": 57, "lattice_thermal_diffusivity_mm2_per_s": 0.91, "isochoric_heat_capacity_MJ_per_m3_K": 1.73, "heat_carriers": {"median_free_path_nm": 7.7, "median_speed_km_per_s": 2.1, "median_lifetime_ps": 3.4, "percent_of_heat_capacity_that_carries_half_the_heat": 2.1}, "frequency_below_which_heat_is_carried_cm-1": {"50%": 53, "90%": 220}, "percent_of_heat_by_frequency_cm-1": {"0 to 50": 47, "50 to 100": 35, "100 to 150": 5, "150 to 200": 1, "200 to 250": 6, "250 to 300": 5, "over 300": 1}, "percent_of_heat_by_branch": {"1": 22, "2": 16, "3": 25, "4": 4, "5": 7, "6": 5, "7 to 24": 21}, "modes_that_carry_the_most_heat": [{"branch": 3, "at": "q = (0, 0, 1/7)", "equivalent_wavevectors": 2, "frequency_cm-1": 18, "speed_km_per_s": 3.5, "lifetime_ps": 97, "percent_of_heat": 5.1}, {"branch": 3, "at": "q = (1/13, 0, 0)", "equivalent_wavevectors": 4, "frequency_cm-1": 27, "speed_km_per_s": 4.5, "lifetime_ps": 21, "percent_of_heat": 4.4}, {"branch": 1, "at": "q = (1/13, 0, 1/7)", "equivalent_wavevectors": 8, "frequency_cm-1": 16, "speed_km_per_s": 2.1, "lifetime_ps": 40, "percent_of_heat": 2.8}, {"branch": 1, "at": "q = (1/13, 0, 0)", "equivalent_wavevectors": 4, "frequency_cm-1": 13, "speed_km_per_s": 2.3, "lifetime_ps": 45, "percent_of_heat": 2.4}, {"branch": 3, "at": "q = (1/13, 0, 1/7)", "equivalent_wavevectors": 8, "frequency_cm-1": 33, "speed_km_per_s": 4.2, "lifetime_ps": 7.7, "percent_of_heat": 2.3}, {"branch": 3, "at": "q = (1/13, 1/13, 0)", "equivalent_wavevectors": 4, "frequency_cm-1": 34, "speed_km_per_s": 4.0, "lifetime_ps": 12, "percent_of_heat": 1.7}, {"branch": 2, "at": "q = (1/13, 1/13, 0)", "equivalent_wavevectors": 4, "frequency_cm-1": 24, "speed_km_per_s": 2.8, "lifetime_ps": 20, "percent_of_heat": 1.3}, {"branch": 3, "at": "q = (1/13, 1/13, 1/7)", "equivalent_wavevectors": 8, "frequency_cm-1": 40, "speed_km_per_s": 3.9, "lifetime_ps": 5.3, "percent_of_heat": 1.2}], "heat_capacity_weighted_anharmonic_linewidth_percent_of_frequency": 6.0, "cubic_forces_at_classical_thermal_displacements_percent_of_harmonic": 28, "four_phonon_percent_of_heat_carrying_phonons_scattering": 17, "tunnelling_percent_of_conductivity": 10}, "structure": {"origin_choice": 2, "cell": {"a": 4.467, "c": 9.442}, "sites": [["Sr", "2c", 0.25, 0.25, 0.3725], ["Mg", "2a", 0.75, 0.25, 0], ["Sb", "2c", 0.25, 0.25, 0.8121], ["F", "2b", 0.75, 0.25, 0.5]], "relaxed_in": "r²SCAN", "starting_structure": "a calculated one from the Alexandria database"}, "ground_state": {"method": "r²SCAN", "program": "dft", "energy_above_hull_meV_per_atom": 24, "magnetic_order": "none"}, "notes_on_the_results": {"notes": ["The conductivity would be 21% higher without four-phonon scattering, and 3% lower in the relaxation-time approximation.", "Our own correction for the longest sound waves, which phono3py's mesh samples poorly, gives 9% of the conductivity.", "The grains' walls are taken to scatter every phonon. The conductivity in grains includes 0.16 W/(m K) of tunnelling, which was calculated again with the walls' scattering added to the modes' widths. The values by axis within one grain include tunnelling.", "Tunnelling isn't calculated again for the mean values without four-phonon scattering and with one isotope of each element, but is held at 0.16 W/(m K).", "By the fitted force constants, the lowest optical mode at Γ is 66 cm⁻¹, moving the atoms mostly perpendicular to c, with 50% of its kinetic energy on Sr and 34% on Sb; and the lowest mode of the waves that double the cell, at Z, is 41 cm⁻¹, moving the atoms mostly perpendicular to c, with 81% of its kinetic energy on Sb and 18% on Mg. A mode can be low because its atoms are heavy, so these shares needn't show which atom is held most loosely.", "At 600 K its phonons are strongly damped. Heat then also shifts their frequencies, which is left out, and can change the value by a third or more.", "A separate calculation of its harmonic spectrum, by frozen waves, found no imaginary mode at its own wavevectors."]}, "run_times": {"this_property": ["Drawing of randomly displaced supercells: 1 s on 4 vCPUs (Intel Xeon).", "r²SCAN single point, 56 runs: from 7 s (40 atoms, 2×2×2 k-mesh) to 30 s (40 atoms, 3×3×3 k-mesh) on 16 vCPUs (AMD EPYC), summing to 11 min.", "r²SCAN single point, 38 runs: from 15 s (24 atoms, 12 k-points) to 37 s (40 atoms, 6 k-points) on 4 vCPUs (AMD EPYC), summing to 14 min.", "r²SCAN DFPT permittivity and Born charges with their ground state (8 atoms, 72 k-points, 200-point k-mesh for the density and further k-points of its own for the field's response): 97 s on 4 vCPUs (AMD EPYC).", "phono3py and FourPhonon, phonon Boltzmann transport with three-phonon scattering and randomly sampled four-phonon processes, after a fit of force constants to given forces (8 atoms, 1,183 three-phonon q-points): 1.9 min on 16 vCPUs (AMD EPYC).", "Together these used 4.3 vCPU-hours."]}}